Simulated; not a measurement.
{"formula": "RhPTe", "space_group": "Pbca", "property": "electric field gradients and quadrupole couplings", "method": {"name": "r²SCAN", "program": "dft", "known_error": "In our tests on 74 crystals, 83 quadrupole couplings of various elements lay typically 10% from the measured ones, and within 25% four times in five, though small ones can be far off."}, "notes": ["The gradients are for atoms at rest. Vzz is the tensor's principal value of largest size.", "Spin–orbit coupling is left out, which can move the gradients at and beside Te. In our tests it moved some heavy elements' by next to nothing, and Bi's in Bi₂Se₃ by over half."], "caution": "The crystal's structure or ground state is in some doubt; see the notes after the results.", "values": {"sites": {"Rh": {"Vzz_1e21_V_per_m2": -3.1, "asymmetry": 0.7}, "P": {"Vzz_1e21_V_per_m2": 8.12, "asymmetry": 0.05, "Vzz_axis": "towards a neighbouring Te"}, "Te": {"Vzz_1e21_V_per_m2": 21.7, "asymmetry": 0.37}}}, "structure": {"cell": {"a": 6.067, "b": 6.173, "c": 12.196}, "sites": [["Rh", "8c", 0.0211, 0.1771, 0.1145], ["P", "8c", 0.1272, 0.6769, 0.5632], ["Te", "8c", 0.1165, 0.0725, 0.3258]], "relaxed_in": "r²SCAN", "starting_structure": "a calculated one from the Alexandria database"}, "ground_state": {"method": "r²SCAN", "program": "dft", "energy_above_hull_meV_per_atom": 0, "magnetic_order": "none"}, "notes_on_the_results": {"notes": ["Among the atoms of P, Vzz lies along 4 different directions.", "By Löwdin's projections, P's p orbital along the axis of Vzz holds 0.98 electrons, and the two across it 1.24 each on average. These counts move charge from anions to cations, so they compare only between sites with like neighbours, and to about 0.03 electron. In our tests such counts followed large changes of a gradient, but not always those of about 10%.", "The remaining notes are on the crystal's structure and ground state.", "Learned potentials relaxed some other structures of this formula and put them higher, and DFT didn't calculate them, so one may still be lower.", "Without spin–orbit coupling, a narrow gap in r²SCAN of a compound of Sb, Te, Hg or Tl can be too wide as well as too narrow."]}, "run_times": {"this_property": ["r²SCAN single point with electric field gradients (24 atoms, 100 k-points): 15 s on 16 vCPUs (AMD EPYC).", "r²SCAN single point (24 atoms, 100 k-points): 22 s on 16 vCPUs (AMD EPYC).", "Together these used 9.9 vCPU-minutes."]}}